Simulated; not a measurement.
{"formula": "SrIrGe", "space_group": "P2_13", "property": "Bader charges", "method": {"name": "r²SCAN, with Bader's analysis of the density", "program": "our DFT code", "known_error": "In our tests on over 100 crystals, our DFT code's and VASP's mean charges of an element differed by 0.01 e in the median, and by about 0.3 e at most, in perchlorates, where our DFT code's match a calculation with all the electrons."}, "notes": ["A Bader charge is not an oxidation state: in a salt it's usually smaller, and in an alloy it also counts how the atoms share the space.", "Our own script averages the atoms' charges, and gives any maximum of the density on a bond between two like atoms of a non-metal or metalloid to those atoms.", "Electrons between the atoms, as in an electride, count as an atom's unless the density has a maximum there.", "The values leave out spin–orbit coupling."], "caution": "The crystal's structure or ground state is in some doubt; see the notes after the results.", "structure": {"cell": {"a": 6.601}, "sites": [["Sr", "4a", 0.106, 0.106, 0.106], ["Ir", "4a", 0.8337, 0.8337, 0.8337], ["Ge", "4a", 0.4067, 0.4067, 0.4067]], "relaxed_in": "r²SCAN", "starting_structure": "a calculated one from the Alexandria database"}, "values": {"mean_charges_e": {"Sr": 1.41, "Ir": -1.4, "Ge": -0.01}, "mean_basin_volumes_Å3": {"Sr": 19.9, "Ir": 30.4, "Ge": 21.6}}, "ground_state": {"method": "r²SCAN", "program": "our DFT code", "energy_above_hull_meV_per_atom": 23, "magnetic_order": "none"}, "notes_on_the_results": {"notes": ["The remaining notes are on the crystal's structure and ground state.", "Another structure of this formula, one from Alexandria in space group P4/nmm, lies 11 meV per atom below the crystal."]}, "run_times": {"this_property": ["Our DFT code, r²SCAN single point with Bader charges (12 atoms, 432 k-points): 48 s on 4 vCPUs (Intel Xeon)."]}}